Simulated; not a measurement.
{"formula": "Pd5TlAs", "space_group": "P4/mmm", "property": "Bader charges", "method": {"name": "r²SCAN, with Bader's analysis of the density", "program": "our DFT code", "known_error": "In our tests on over 100 crystals, our DFT code's and VASP's mean charges of an element differed by 0.01 e in the median, and by about 0.3 e at most, in perchlorates, where our DFT code's match a calculation with all the electrons."}, "notes": ["Sites are numbered by element in the order of the structure's list, and are given only where an element's atoms differ by 0.05 e or more.", "A Bader charge is not an oxidation state: in a salt it's usually smaller, and in an alloy it also counts how the atoms share the space.", "Our own script averages the atoms' charges, and gives any maximum of the density on a bond between two like atoms of a non-metal or metalloid to those atoms.", "Electrons between the atoms, as in an electride, count as an atom's unless the density has a maximum there.", "The values leave out spin–orbit coupling."], "values": {"mean_charges_e": {"Pd": -0.12, "Tl": 0.44, "As": 0.17}, "charges_of_unlike_sites_e": {"Pd1": -0.2, "Pd2": -0.1}, "mean_basin_volumes_Å3": {"Pd": 16.7, "Tl": 17.6, "As": 14.2}}, "structure": {"cell": {"a": 4.03, "c": 7.114}, "sites": [["Pd", "1a", 0, 0, 0], ["Pd", "4i", 0, 0.5, 0.2928], ["Tl", "1c", 0.5, 0.5, 0], ["As", "1b", 0, 0, 0.5]], "relaxed_in": "r²SCAN", "starting_structure": "a calculated one from the Materials Project"}, "ground_state": {"method": "r²SCAN", "program": "our DFT code", "energy_above_hull_meV_per_atom": 0, "magnetic_order": "none"}, "run_times": {"this_property": ["Our DFT code, r²SCAN single point with Bader charges (7 atoms, 720 k-points): 15 s on 4 vCPUs (AMD EPYC)."]}}